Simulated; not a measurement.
{"formula": "Nb2Rh4Zn3", "space_group": "C2/m", "property": "Bader charges", "method": {"name": "r²SCAN, with Bader's analysis of the density", "program": "our DFT code", "known_error": "In our tests on over 100 crystals, our DFT code's and VASP's mean charges of an element differed by 0.01 e in the median, and by about 0.3 e at most, in perchlorates, where our DFT code's match a calculation with all the electrons."}, "notes": ["Sites are numbered by element in the order of the structure's list, and are given only where an element's atoms differ by 0.05 e or more.", "A Bader charge is not an oxidation state: in a salt it's usually smaller, and in an alloy it also counts how the atoms share the space.", "Our own script averages the atoms' charges, and gives any maximum of the density on a bond between two like atoms of a non-metal or metalloid to those atoms.", "Electrons between the atoms, as in an electride, count as an atom's unless the density has a maximum there."], "values": {"mean_charges_e": {"Nb": 1.36, "Rh": -0.79, "Zn": 0.15}, "charges_of_unlike_sites_e": {"Zn1": 0.22, "Zn2": 0.12}, "mean_basin_volumes_Å3": {"Nb": 12.8, "Rh": 17.1, "Zn": 12.1}}, "structure": {"cell": {"a": 8.266, "b": 3.946, "c": 8.19, "beta": 102.52}, "sites": [["Nb", "4i", 0.3277, 0, 0.7803], ["Rh", "4i", 0.0126, 0, 0.332], ["Rh", "4i", 0.3378, 0, 0.1094], ["Zn", "2a", 0, 0, 0], ["Zn", "4i", 0.3433, 0, 0.4435]], "relaxed_in": "r²SCAN", "starting_structure": "a calculated one from the Alexandria database"}, "ground_state": {"method": "r²SCAN", "program": "our DFT code", "energy_above_hull_meV_per_atom": 55, "magnetic_order": "none"}, "run_times": {"this_property": ["Our DFT code, r²SCAN single point with Bader charges (9 atoms, 768 k-points): 18 s on 16 vCPUs (AMD EPYC)."]}}